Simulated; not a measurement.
{"formula": "CsLa(SeO4)2", "space_group": "P-3", "property": "electric field gradients and quadrupole couplings", "method": {"name": "r²SCAN", "program": "dft", "known_error": "In our tests on 74 crystals, 83 quadrupole couplings of various elements lay typically 10% from the measured ones, and within 25% four times in five, though small ones can be far off."}, "notes": ["The gradients are for atoms at rest. Vzz is the tensor's principal value of largest size. A coupling is the size of eQVzz/h, for the isotope's tabulated quadrupole moment Q (Stone, IAEA, INDC(NDS)-0833, 2021). A site's number counts its element's sites in the structure's order.", "The remaining notes are on the crystal's structure and ground state.", "The gap in r²SCAN is typically 20 to 30% too narrow, by our tests."], "structure": {"cell": {"a": 5.617, "c": 9.042}, "sites": [["Cs", "1a", 0, 0, 0], ["La", "1b", 0, 0, 0.5], ["Se", "2d", "1/3", "2/3", 0.2676], ["O", "2d", "1/3", "2/3", 0.089], ["O", "6g", 0.0908, 0.3682, 0.3333]], "relaxed_in": "r²SCAN", "starting_structure": "a calculated one from the Alexandria database"}, "values": {"sites": {"Cs": {"Vzz_1e21_V_per_m2": 5.31, "asymmetry": 0.0, "isotope": "133Cs", "quadrupole_coupling_size_MHz": 0.44, "highest_NQR_line_MHz": 0.094}, "La": {"Vzz_1e21_V_per_m2": -7.88, "asymmetry": 0.0, "Vzz_axis": "along c", "isotope": "139La", "quadrupole_coupling_size_MHz": 39.2, "highest_NQR_line_MHz": 8.41}, "Se": {"Vzz_1e21_V_per_m2": -6.05, "asymmetry": 0.0}, "O1": {"Vzz_1e21_V_per_m2": 18.1, "asymmetry": 0.0, "isotope": "17O", "quadrupole_coupling_size_MHz": 11.2, "highest_NQR_line_MHz": 3.36}, "O2": {"Vzz_1e21_V_per_m2": 16.6, "asymmetry": 0.01, "isotope": "17O", "quadrupole_coupling_size_MHz": 10.2, "highest_NQR_line_MHz": 3.07}}}, "ground_state": {"method": "r²SCAN", "program": "dft", "energy_above_hull_meV_per_atom": 45, "magnetic_order": "none"}, "notes_on_the_results": {"notes": ["The remaining notes are on the crystal's structure and ground state.", "The crystal lies 45 meV per atom above another structure of this formula, one built by analogy with a form of RbLaSe₂O₈, in space group P2_1/c."]}, "run_times": {"this_property": ["r²SCAN single point with electric field gradients (12 atoms, 196 k-points): 22 s on 4 vCPUs (Intel Xeon)."]}}